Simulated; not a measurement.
{"formula": "VSe2", "space_group": "P-6m2", "property": "electric field gradients and quadrupole couplings", "method": {"name": "r²SCAN+rVV10", "program": "dft", "known_error": "In our tests on 74 crystals, none a known magnet or with a U, 83 quadrupole couplings lay typically 10% from the measured ones, but small ones can be far off, and in four salts with nearly degenerate d orbitals Fe's Mössbauer splittings were mostly 1.6 to 3 times too large."}, "notes": ["The gradients are for atoms at rest. Vzz is the tensor's principal value of largest size. A coupling is the size of eQVzz/h, for the isotope's tabulated quadrupole moment Q (Stone, IAEA, INDC(NDS)-0833, 2021). A site's number counts its element's sites in the structure's order.", "The gradients are those of the magnetic state, whose order, uneven filling of the orbitals or slight distortion can give a site a gradient or an asymmetry that the structure's symmetry forbids. Where it makes a site's atoms differ, the largest is given. An NQR line leaves out the hyperfine field of that order, which would split it.", "The remaining notes are on the crystal's structure and ground state.", "r²SCAN+rVV10 can choose the wrong magnetic order, or give one to a crystal that really has none."], "caution": "The crystal's structure or ground state is in some doubt; see the notes after the results.", "values": {"sites": {"V1": {"Vzz_1e21_V_per_m2": -5.52, "asymmetry": 0.0, "Vzz_axis": "along c", "isotope": "51V", "quadrupole_coupling_size_MHz": 6.93, "highest_NQR_line_MHz": 1.49}, "V2": {"Vzz_1e21_V_per_m2": -5.52, "asymmetry": 0.0, "Vzz_axis": "along c", "isotope": "51V", "quadrupole_coupling_size_MHz": 6.95, "highest_NQR_line_MHz": 1.49}, "V3": {"Vzz_1e21_V_per_m2": -5.51, "asymmetry": 0.0, "Vzz_axis": "along c", "isotope": "51V", "quadrupole_coupling_size_MHz": 6.93, "highest_NQR_line_MHz": 1.49}, "Se1": {"Vzz_1e21_V_per_m2": -9.98, "asymmetry": 0.0}, "Se2": {"Vzz_1e21_V_per_m2": -9.77, "asymmetry": 0.0}, "Se3": {"Vzz_1e21_V_per_m2": -9.64, "asymmetry": 0.0}, "Se4": {"Vzz_1e21_V_per_m2": -9.77, "asymmetry": 0.0}}}, "structure": {"cell": {"a": 3.337, "c": 25.548}, "sites": [["V", "1a", 0, 0, 0], ["V", "1d", "1/3", "2/3", 0.5], ["V", "2g", 0, 0, 0.2498], ["Se", "2g", 0, 0, 0.4381], ["Se", "2h", "1/3", "2/3", 0.0619], ["Se", "2i", "2/3", "1/3", 0.188], ["Se", "2i", "2/3", "1/3", 0.3118]], "relaxed_in": "r²SCAN+rVV10", "starting_structure": "a guess, made by putting other elements into another crystal's structure, and relaxing or resizing it with learned potentials"}, "ground_state": {"method": "r²SCAN+rVV10", "program": "dft", "energy_above_hull_meV_per_atom": 6, "magnetic_order": "ferrimagnetic", "kind_of_order_is_decided_in_this_method": false}, "notes_on_the_results": {"notes": ["By Löwdin's projections, V1's d orbitals hold 3.82 electrons, and dxy + dx²−y² − (dxz + dyz)/2 − dz² is −0.12, with z along the axis of Vzz; V2's d orbitals hold 3.82 electrons, and dxy + dx²−y² − (dxz + dyz)/2 − dz² is −0.13, with z along the axis of Vzz; V3's d orbitals hold 3.82 electrons, and dxy + dx²−y² − (dxz + dyz)/2 − dz² is −0.13, with z along the axis of Vzz. These counts move charge from anions to cations, so they compare only between sites with like neighbours, and to about 0.03 electron. A positive imbalance makes Vzz more positive, but uneven p orbitals, which aren't counted, often outweigh it.", "The remaining notes are on the crystal's structure and ground state.", "The crystal's relaxation moved far from the starting structure.", "The magnetic order is undecided, since the lowest states are too close to rank with confidence. Its opposed V moments are equal, as in an antiferromagnet, and it counts as ferrimagnetic only because no symmetry relates their sites.", "Calculated moments can open a gap as narrow as this crystal's in one that is really a metal, as r²SCAN's do in TaSe₂, though a real gap may also be wider."]}, "run_times": {"this_property": ["r²SCAN+rVV10 single point with electric field gradients (12 atoms, 242 k-points, spin-polarised): 34 s on 16 vCPUs (AMD EPYC).", "r²SCAN+rVV10 single point (12 atoms, 242 k-points, spin-polarised): 39 s on 16 vCPUs (AMD EPYC).", "Together these used 19 vCPU-minutes."]}}